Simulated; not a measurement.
{"property": "capture of carriers at a defect's level", "host": "silicon", "formula": "Si", "space_group": "Fd-3m", "defect": "an interstitial Cd", "symbol": "Cd_i", "level": "(+2/+1)", "series": ["Capture at the levels of Cd_i in silicon", "Capture at the (+2/+1) level of Cd_i in silicon, alone and with a neighbouring defect", "Capture at the (+2/+1) level of interstitials in silicon", "Capture at the (+2/+1) level of interstitial Cd, in several hosts"], "method": "Every value is calculated by DFT, and not measured, in our plane-wave PAW DFT code. Each is under its method's name: the screened hybrid HSE06; DD-r²SCAN, which is r²SCAN with a share of 1/ε∞ = 0.089 of unscreened exact exchange; the middle-range hybrid HISS; or plain r²SCAN, whose gap is too narrow. The cell has 216 sites, on r²SCAN's lattice, with a shifted 2×2×2 k-mesh and smooth cutoffs centred on 300 eV (HSE06 and HISS) and 390 eV (DD-r²SCAN and r²SCAN). Each charge's start came from a search of many sites, shapes and spins in r²SCAN and HSE06. HSE06 relaxed those starts. To find two states that a downhill path joins, one charge's structure is then given the other charge and relaxed. Each method relaxed both states at those spins, and followed each along the line through the minima, with closed shells kept unpolarised. Lower electronic states were searched for at both minima's structures, and not at the other points. The points take a looser SCF tolerance than the default, which moved a test's energy by under 0.2 meV. Where the carrier leaves its orbital on the defect, the difference of the two curves is extended as a straight line. Levels have Kumagai and Oba's correction (Phys. Rev. B 89, 195205), and count from that method's own band edges. Cross-sections follow Alkauskas, Yan and Van de Walle (Phys. Rev. B 90, 075202), on each method's anharmonic curves. All take HSE06's electron–phonon coupling with the bands within 26 meV of the edge, uncorrected for the cell's charge, and a point charge's Sommerfeld factor at HSE06's harmonic mean mass. That analysis is by our own code. There is no spin–orbit coupling, dispersion term, vibrational entropy or narrowing of the gap by vibrations.", "lab_check": {"result": "This kind missed most of the marks that were set before it was compared with measurements. Only its levels passed. The figures are HSE06's, mostly for Si, Ge and GaN, and no gate oxide or silicon nitride was checked.", "levels": "Passed in HSE06 and DD-r²SCAN, and missed in the other two. 55 of 57 were found, and missed by 0.13 eV on average (10% of the gap), and by up to 0.67. DD-r²SCAN's missed by 0.13, HISS's by 0.18 and r²SCAN's by 0.28. Differences within a host missed by 0.14 eV, which is 90% of their mean size, though those over 0.2 eV had the right sign in 93% of pairs. The only three in oxides (Ga₂O₃ and ZnO) were all about 0.4 eV too shallow (34 to 71% of their depth). HSE06's gaps of GaN and AlN are 8% too narrow, and the other hybrids' 5 to 16% too wide. Oxides' gaps may be further off.", "relaxation_energies": "Missed. 20 were too large by 0.17 eV on average (53% of the measured mean), as an offset and not a factor, and the other hybrids' were larger still. In GaN about 0.07 eV of that comes from how the measured ones are defined. Changes within a host were good to 28%, and those over 0.1 eV had the right sign in 96% of pairs. Ten phonon energies were 37% too low, largely as they leave out the ions beyond the cell.", "light": "Missed. All 16 energies were too low, by 0.45 eV on average (17%; DD-r²SCAN's missed by 12% and HISS's by 11%) and by up to 1.3 in ZnO, though changes over 0.2 eV within a host all had the right sign. Ten widths in GaN were within 11% on average, but their order was unreliable.", "cross_sections": "Missed badly. 30 of 44 got a value. The 16 that release under three times their relaxation energy were off by a median factor of 10, and by up to 10⁵. The other 14 were off by a median factor of about 6,000, and by up to 10¹⁰ or more, nearly all too low, as were all 7 at attractive centres.", "barriers": "Missed. The cross-sections' own had a value for only 11, which missed by 0.02 eV on average, or as much as their size. Of the 16 classical barriers on the curves, 8 were under 0.1 eV, and the rest were 0.12 to 2.3 eV. So a high barrier or a small cross-section here doesn't show that the real capture is slow."}, "known_error": "A random sample, of 69 levels of 25 defects, was repeated in HSE06 in a cell about twice as large, at one k-point. In gaps over 2 eV the levels moved by 0.3% of the gap on average, the relaxation energies by 1.5% of their mean and the barriers by 5% of theirs. In narrower gaps those were 1.3%, 7% and 27%, the last mostly in a few cases. Cross-sections typically moved under twofold, but at worst by over 10⁵ (in Ge). By the later, fuller set of those repeats, about one in nine distances between the minima, and one in seven Huang–Rhys factors, moved by 10% or more. Searching 26 crossings in all coordinates changed their barriers by about 20% of their mean, and lowered 5 by over 0.1 eV. In a small cell, VASP's HSE06 repeated 172 sums of the two relaxation energies to 0.3% of their mean in the wider gaps, and to 0.5% in the narrower. In one more it ended in another electronic state, and was 55% higher. A barrier that rests on an extended curve is rough. Searching 47 defects again, with three times the random moves, found a state that was over 0.1 eV lower at 5 of their 154 stable charges (3%), all in oxides.", "definitions": "Q is the mass-weighted distance along the straight line from the higher charge's minimum (x = 0) to the lower's (x = 1). A charge's relaxation energy is its energy at the other's structure above its own minimum. Its phonon energy is from the cell's curvature along Q about that minimum, and its Huang–Rhys factor counts the phonons in its relaxation. A barrier on the curves is the least classical energy at which the two states meet, with the carrier at its band's edge. Tunnelling or a crossing off the line can make a real activation energy far lower, and a repulsive centre's field adds to it. Marcus's is (released − λ)²/4λ, for the mean relaxation energy λ, where the two are within twofold. A capture is inverted if it releases more than the final charge's relaxation energy. Light's energies are vertical ones, between the level and that band's edge. They're given where they lie in the gap and both charges keep the carrier on the defect, and don't show that it glows. A width is at half height, for a Gaussian. It takes one vibration along the line for all those in the cell, and so is narrower than they would give wherever soft and stiff ones both take part. A cross-section is for direct capture by many phonons alone, into one final structure, and is the coefficient over √(3kT/m), with the density-of-states mass. It leaves out capture through excited or hydrogen-like states, other vibrations, Auger capture and light, so a real one can be far larger. The carrier is taken to be in its band, though many oxides trap holes by themselves. A host's atom between the sites, with an empty site beside it, has sometimes just swung aside by about 1 Å, with its bonds whole. A small v is a vacancy.", "notes_with_values_in_HSE06_unless_they_name_another_method": ["Some of these results are doubtful; see the notes after them."], "band_gap_eV": {"HSE06": 1.14, "DD-r²SCAN": 1.15, "HISS": 1.42, "r²SCAN": 0.77}, "level_above_valence_band_eV": {"HSE06": 0.59, "DD-r²SCAN": 0.54, "HISS": 0.83, "r²SCAN": 0.28}, "distance_between_the_minima_u½Å": {"HSE06": 0.3, "DD-r²SCAN": 0.29, "HISS": 0.29, "r²SCAN": 0.28}, "longest_move_of_an_atom_Å": {"HSE06": 0.01, "DD-r²SCAN": 0.01, "HISS": 0.01, "r²SCAN": 0.01}, "states": [{"charge": 2, "net_spin_μB": 0, "structure_in_HSE06": "One Cd lies between the sites, with 10 Si at 2.54 to 2.81 Å.", "relaxation_energy_eV": {"HSE06": 0.01, "DD-r²SCAN": 0.01, "HISS": 0.01, "r²SCAN": 0.01}, "phonon_energy_meV": {"HSE06": 32, "DD-r²SCAN": 32, "HISS": 33, "r²SCAN": 32}, "Huang_Rhys_factor": {"HSE06": 0.34, "DD-r²SCAN": 0.33, "HISS": 0.34, "r²SCAN": 0.3}}, {"charge": 1, "net_spin_μB": 1, "structure_in_HSE06": "One Cd lies between the sites, with 10 Si at 2.54 to 2.80 Å.", "relaxation_energy_eV": {"HSE06": 0.01, "DD-r²SCAN": 0.01, "HISS": 0.01, "r²SCAN": 0.01}, "phonon_energy_meV": {"HSE06": 31, "DD-r²SCAN": 32, "HISS": 33, "r²SCAN": 32}, "Huang_Rhys_factor": {"HSE06": 0.33, "DD-r²SCAN": 0.32, "HISS": 0.32, "r²SCAN": 0.29}}], "electron_capture": {"reaction": "Cd_i(+2) + e⁻ → Cd_i(+1)", "centre": "attractive", "energy_released_eV": {"HSE06": 0.55, "DD-r²SCAN": 0.61, "HISS": 0.58, "r²SCAN": 0.49}, "barrier_on_the_curves_eV": {"HSE06": "over 2.5", "DD-r²SCAN": "over 2.5", "HISS": "over 2.5", "r²SCAN": "over 2.5"}, "Marcus's_barrier_eV": {"HSE06": "over 2.5", "DD-r²SCAN": "over 2.5", "HISS": "over 2.5", "r²SCAN": "over 2.5"}, "emitted_light_eV": {"HSE06": 0.54, "DD-r²SCAN": 0.6, "HISS": 0.57, "r²SCAN": 0.48}, "its_width_at_0_K_eV": {"HSE06": 0.04, "DD-r²SCAN": 0.04, "HISS": 0.04, "r²SCAN": 0.04}, "absorbed_light_that_frees_the_carrier_eV": {"HSE06": 0.56, "DD-r²SCAN": 0.62, "HISS": 0.6, "r²SCAN": 0.5}, "doubts_on_the_cross_section": "In HSE06 the capture releases over three times its relaxation energy, where one vibration gives far too little, and other routes usually take over. An attractive centre often captures much faster through its hydrogen-like states.", "direct_multiphonon_cross_section_at_300_K_cm²": {"HSE06": "under 1e-24", "DD-r²SCAN": "under 1e-24", "HISS": "under 1e-24", "r²SCAN": "under 1e-24"}, "in_HSE06": {"coupling_eV_per_u½Å": 0.027, "coupling_taken_at": "Cd_i(+1)", "Sommerfeld_factor_at_300_K": 15.0}}, "hole_capture": {"reaction": "Cd_i(+1) + h⁺ → Cd_i(+2)", "centre": "repulsive", "energy_released_eV": {"HSE06": 0.59, "DD-r²SCAN": 0.54, "HISS": 0.83, "r²SCAN": 0.28}, "barrier_on_the_curves_eV": {"HSE06": "over 2.5", "DD-r²SCAN": "over 2.5", "HISS": "over 2.5", "r²SCAN": 1.36}, "Marcus's_barrier_eV": {"HSE06": "over 2.5", "DD-r²SCAN": "over 2.5", "HISS": "over 2.5", "r²SCAN": 1.94}, "emitted_light_eV": {"HSE06": 0.58, "DD-r²SCAN": 0.53, "HISS": 0.82, "r²SCAN": 0.27}, "its_width_at_0_K_eV": {"HSE06": 0.04, "DD-r²SCAN": 0.04, "HISS": 0.05, "r²SCAN": 0.04}, "absorbed_light_that_frees_the_carrier_eV": {"HSE06": 0.6, "DD-r²SCAN": 0.55, "HISS": 0.84, "r²SCAN": 0.29}, "doubts_on_the_cross_section": "In HSE06 the capture releases over three times its relaxation energy, where one vibration gives far too little, and other routes usually take over.", "direct_multiphonon_cross_section_at_300_K_cm²": {"HSE06": "under 1e-24", "DD-r²SCAN": "under 1e-24", "HISS": "under 1e-24", "r²SCAN": "under 1e-24"}, "in_HSE06": {"coupling_eV_per_u½Å": 0.0008, "coupling_taken_at": "Cd_i(+2)", "Sommerfeld_factor_at_300_K": 0.042}}, "agreement_between_methods": {"the_level_lies": {"in the gap's upper half": "HSE06 and HISS", "in the gap's lower half": "DD-r²SCAN and r²SCAN"}, "the_lower_barrier_on_the_curves_is": {"neither, within 0.05 eV or both too high": "HSE06, DD-r²SCAN and HISS", "the hole's": "r²SCAN"}, "the_electron's_capture_is": {"inverted": "HSE06, DD-r²SCAN, HISS and r²SCAN"}, "the_hole's_capture_is": {"inverted": "HSE06, DD-r²SCAN, HISS and r²SCAN"}, "range_of_λ_among_the_hybrids_as_percent_of_its_mean": 3}, "atoms_in_HSE06": {"orbital_that_takes_the_carrier": "By Löwdin's projections at x = 0.5 and one k-point, which can make like atoms differ, it has 21% on Cd1 (mostly s), 5% on Si13 (mostly p), 5% on Si12 (mostly p) and 5% on Si11 (mostly p), and 14% on the half of the atoms that is furthest from the defect.", "bonds_and_near_distances_that_change_most_Å_from_+2_to_+1": ["Si10–Cd1 2.810 → 2.799", "Si7–Cd1 2.809 → 2.799", "Si6–Cd1 2.809 → 2.799", "Si9–Cd1 2.809 → 2.800", "Si8–Cd1 2.809 → 2.800", "Si5–Cd1 2.808 → 2.800"], "columns": "atom | place at x = 0, in Å from the defect's middle | move to x = 1, in Å | moments at x = 0 and 1, in μB", "nearest_atoms": ["Cd1 | 0.00 0.00 0.00 | 0.00 0.00 0.00 | 0.00 0.13", "Si1 | 1.46 -1.46 1.46 | 0.00 0.00 0.00 | 0.00 0.03", "Si2 | -1.46 1.46 1.46 | 0.00 0.00 0.00 | 0.00 0.03", "Si3 | 1.46 1.46 -1.46 | 0.00 0.00 0.00 | 0.00 0.03", "Si4 | -1.46 -1.46 -1.46 | 0.00 0.00 0.00 | 0.00 0.03", "Si5 | 0.00 0.00 -2.81 | 0.00 0.00 0.01 | 0.00 0.02", "Si6 | 0.00 2.81 0.00 | 0.00 -0.01 0.00 | 0.00 0.02", "Si7 | 2.81 0.00 0.00 | -0.01 0.00 0.00 | 0.00 0.02", "Si8 | 0.00 -2.81 0.00 | 0.00 0.01 0.00 | 0.00 0.02", "Si9 | -2.81 0.00 0.00 | 0.01 0.00 0.00 | 0.00 0.02", "Si10 | 0.00 0.00 2.81 | 0.00 0.00 -0.01 | 0.00 0.02", "Si11 | -2.81 2.81 2.81 | 0.00 0.00 0.00 | 0.00 0.04", "Si12 | 2.81 2.81 -2.81 | 0.00 0.00 0.00 | 0.00 0.04", "Si13 | -2.81 -2.81 -2.81 | 0.00 0.00 0.00 | 0.00 0.04"]}, "curves_in_HSE06": {"columns": "x | Q in u½Å | the cell's energy in eV above its own minimum, of Cd_i(+2) | of Cd_i(+1). Brackets mark a point that the curve leaves out, as one charge's electrons are changing their state there or before it, and a dash one that wasn't obtained.", "points": ["-15.51 | -4.62 | 2.599 | 2.829", "-11.37 | -3.39 | 1.399 | 1.590", "-7.44 | -2.22 | 0.599 | 0.740", "-3.59 | -1.07 | 0.140 | 0.219", "0.00 | 0.00 | 0.000 | 0.010", "0.50 | 0.15 | 0.003 | 0.003", "1.00 | 0.30 | 0.011 | 0.000", "4.65 | 1.39 | 0.236 | 0.140", "8.56 | 2.55 | 0.798 | 0.601", "12.54 | 3.74 | 1.714 | 1.401", "16.71 | 4.98 | 3.045 | 2.601"]}, "host_crystal": {"primitive_cell_Å": ["0.0000 2.7221 -2.7221", "-2.7221 -2.7221 0.0000", "0.0000 2.7221 2.7221"], "supercell_matrix": [[-3, -6, -3], [-3, 0, 3], [-3, 0, -3]], "nearest_image_Å": 16.3, "means_over_directions_in_HSE06": {"optical_permittivity": 11.22, "static_permittivity": 11.2}, "masses_of_one_band_and_valley_in_HSE06": {"electron": {"density_of_states": 0.32, "harmonic_mean": 0.26}, "hole": {"density_of_states": 0.57, "harmonic_mean": 0.22}}}, "notes_on_the_results": {"notes_with_values_in_HSE06_unless_they_name_another_method": ["Cd_i(+1) is never the lowest charge (a negative U), by at least 0.04 eV: +2 and 0 are equal at 0.55 eV from the valence band's edge."]}, "run_times": ["HSE06 relaxation and search for lower electronic states in our DFT code, 3 runs (217 atoms): 23 to 35 s each on one H200.", "HSE06 in our DFT code: both charges' relaxations, the points of both curves, and the searches for lower electronic states (217 atoms): 237 s on one H200.", "HSE06 relaxation of the perfect supercell, and band edges in the primitive cell, in our DFT code (216 atoms): 23 s on one H200.", "HSE06 electron–phonon couplings with the band edges in our DFT code (217 atoms): 225 s on one H200.", "DD-r²SCAN in our DFT code: both charges' relaxations, the points of both curves, and the searches for lower electronic states (217 atoms): 386 s on one H200.", "DD-r²SCAN relaxation of the perfect supercell, and band edges in the primitive cell, in our DFT code (216 atoms): 20 s on one H200.", "HISS in our DFT code: both charges' relaxations, the points of both curves, and the searches for lower electronic states (217 atoms): 238 s on one H200.", "HISS relaxation of the perfect supercell, and band edges in the primitive cell, in our DFT code (216 atoms): 29 s on one H100.", "r²SCAN in our DFT code: both charges' relaxations, the points of both curves, and the searches for lower electronic states (217 atoms): 1,800 s on 32 vCPUs (AMD EPYC).", "r²SCAN relaxation of the perfect supercell, and band edges in the primitive cell, in our DFT code (216 atoms): 44 s on 32 vCPUs (AMD EPYC)."]}